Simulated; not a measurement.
{"formula": "Mg8Au2Ga3", "space_group": "Cmmm", "property": "plasma frequency and Fermi velocity", "method": {"name": "r²SCAN", "program": "The DFT code and BoltzTraP2 26.3.1", "known_error": "In our tests on 28 metals, its plasma frequencies missed the measured ones by 13% in the median and were mostly too high, most of all in the magnets Fe and FeSn, at 1.7 and 2.6 times the measured."}, "notes": ["BoltzTraP2 interpolated the bands from 2289 irreducible k-points. The sums over the Fermi surface are at 300 K, without spin–orbit coupling. The plasma frequency is Drude's, unscreened. All electrons are taken to have one mean free path λ, which isn't calculated. Correlations that make electrons heavier are left out."], "values": {"plasma_frequency_eV": 4.89, "rms_fermi_velocity_1e5_m_per_s": 7.52, "resistivity_times_mean_free_path_1e-16_ohm_m2": 16.3, "lowest_plasma_frequency_eV": 4.35, "highest_plasma_frequency_eV": 5.77, "resistivity_times_mean_free_path_along_best_axis_1e-16_ohm_m2": 11.9, "resistivity_times_mean_free_path_along_worst_axis_1e-16_ohm_m2": 20.1}, "structure": {"cell": {"a": 9.11, "b": 13.06, "c": 4.556}, "sites": [["Mg", "4i", 0, 0.1288, 0], ["Mg", "4i", 0, 0.3668, 0], ["Mg", "8q", 0.2577, 0.3697, 0.5], ["Au", "4j", 0, 0.2519, 0.5], ["Ga", "2c", 0.5, 0, 0.5], ["Ga", "4g", 0.2493, 0, 0]], "relaxed_in": "r²SCAN", "starting_structure": "a calculated one from the Alexandria database"}, "ground_state": {"method": "r²SCAN", "program": "dft", "energy_above_hull_meV_per_atom": 57, "magnetic_order": "none"}, "notes_on_the_results": {"notes": ["The plasma frequency is 5.77 eV along c, 4.43 along b and 4.35 along a, with a root mean square of 4.89. On their own k-mesh, these sums have 0.34 states per eV and atom at the Fermi level.", "The resistivity times λ is 11.9 × 10⁻¹⁶ Ω m² along c, 19.6 along b and 20.1 along a, with a harmonic mean of 16.3."]}, "run_times": {"this_property": ["r²SCAN single point with band energies, 10 runs (13 atoms, 180 k-points): from 9 s (bands at 54 k-points) to 44 s (bands at 1,145 k-points) on 16 vCPUs (AMD EPYC), summing to 4.4 min.", "BoltzTraP2, band interpolation and Boltzmann transport, 5 runs (13 atoms, 8 bands): from 7 s (336 irreducible k-points) to 33 s (2,289 irreducible k-points) on 4 vCPUs, summing to 76 s.", "Together these used 76 vCPU-minutes."]}}